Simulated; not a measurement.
{"formula": "Ba2OsOF6", "space_group": "Cc", "property": "band gap", "method": {"name": "HSE06, without phonons or spin–orbit coupling", "program": "dft", "known_error": "In our one test on a magnet of a 4d or 5d metal HSE06's gap was about 2 eV wider than the measured one, and in 44 magnetic insulators of 3d metals it missed by 0.7 eV on average."}, "notes": ["HSE06 with spin–orbit coupling isn't set up here for magnets.", "Spin–orbit coupling, which is left out, may change this gap.", "An atomic sphere holds only a third to three quarters of a 4d or 5d ion's spin.", "Coordinates of k are in the reciprocal axes of the conventional cell.", "The remaining notes are on the crystal's structure and ground state.", "r²SCAN can choose the wrong magnetic order, or give one to a crystal that really has none."], "caution": "The crystal's structure or ground state is in some doubt; see the notes after the results.", "values": {"band_gap_eV": 2.44, "gap_type": "direct", "valence_top_at": "zone-boundary point k = (0.5, 0.5, −0.5)", "conduction_bottom_at": "zone-boundary point k = (0.5, 0.5, −0.5)", "least_direct_gap_eV": 2.44, "band_gap_with_spin_orbit_eV": null, "sizes_of_the_largest_moments_within_atomic_spheres_μB": {"Os": 0.7}}, "structure": {"cell": {"a": 11.538, "b": 9.294, "c": 7.234, "beta": 126.07}, "sites": [["Ba", "4a", 0, 0.1198, 0], ["Ba", "4a", 0.2024, 0.3309, 0.6558], ["Os", "4a", 0.3738, 0.0025, 0.5378], ["O", "4a", 0.3714, 0.0422, 0.7862], ["F", "4a", -0.0002, 0.1519, 0.3681], ["F", "4a", 0.0669, 0.4061, 0.1855], ["F", "4a", 0.1782, 0.0908, 0.8731], ["F", "4a", 0.2761, 0.1925, 0.3877], ["F", "4a", 0.3186, 0.4607, 0.0502], ["F", "4a", 0.4746, 0.1811, 0.1931]], "relaxed_in": "r²SCAN", "starting_structure": "a guess, made by putting other elements into another crystal's structure, and relaxing or resizing it with learned potentials"}, "ground_state": {"method": "r²SCAN", "program": "dft", "energy_above_hull_meV_per_atom": 0, "band_gap_eV": 1.07, "magnetic_order": "antiferromagnetic"}, "notes_on_the_results": {"notes": ["The conduction bands are as low at the zone-boundary point k = (0, 0, 0.5), to within 0.01 eV.", "The remaining notes are on the crystal's structure and ground state.", "The ground state leaves out spin–orbit coupling, which is strong on Os, and can change or remove the moments, and with them the order and any gap.", "By the formula's charges, its Os has four 5d electrons, and in an octahedron spin–orbit coupling usually leaves such an ion with no moment (J = 0). So the real crystal may well have no moments on Os, and no order of them. In our tests K₂OsBr₆ and Ba₂YIrO₆ kept their moments even with the coupling, though both are really non-magnetic (Warzanowski et al., doi:10.1103/PhysRevB.108.125120, 2023; and Hammerath et al., arXiv:1707.06027, 2017)."]}, "run_times": {"this_property": ["HSE06 single point with band energies (20 atoms, 3×3×3 k-mesh, bands at 7 k-points, spin-polarised): 2.2 min on 16 vCPUs (Intel Xeon)."]}}